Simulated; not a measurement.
{"material": "amorphous Ge₂₃Te₆₆Se₁₁", "nominal_atomic_percent": {"Ge": 23.0, "Se": 11.0, "Te": 66.0}, "how_its_cells_were_made": "A learned potential (a NEP) cooled 6 melts of about 100 atoms (starting temperature 1200 K) at 0.7 K/ps, under 0.3 GPa, and another, PET-MAD, annealed them. VASP, in r²SCAN+rVV10 without spin, then relaxed each glass's atoms and volume at 0 K. The melts were cooled under a load, which was chosen to bring six trial glasses near their measured densities. So fast a quench leaves more disorder than a real glass has, and the composition may really crystallise or unmix.", "cell": "Number 6 of 6. One cell's values scatter about the glass's.", "atoms_in_the_cell": {"Ge": 23, "Se": 11, "Te": 66}, "structure": {"method": "A learned potential's quench, last relaxed in r²SCAN+rVV10 by our DFT code.", "cubic_cell_side_angstrom": 15.079, "positions_angstrom": {"Ge": [[9.0, 3.68, 12.06], [14.04, 0.45, 3.6], [8.43, 7.41, 12.05], [10.82, 5.48, 6.14], [10.4, 13.77, 11.89], [0.71, 1.89, 9.4], [14.93, 10.46, 8.78], [5.24, 13.2, 3.43], [11.15, 6.17, 10.22], [5.22, 5.35, 12.03], [2.37, 2.82, 12.1], [9.45, 8.41, 0.5], [1.69, 11.39, 11.74], [14.18, 10.03, 5.2], [2.44, 0.61, 3.86], [11.51, 12.75, 3.28], [4.89, 5.81, 5.12], [8.1, 13.3, 8.29], [4.17, 9.74, 1.58], [4.09, 7.35, 8.51], [12.52, 2.07, 7.86], [10.59, 11.5, 14.92], [11.41, 2.26, 10.11]], "Se": [[9.07, 2.11, 10.11], [14.48, 11.21, 11.03], [12.16, 4.26, 11.21], [0.61, 14.93, 5.2], [8.7, 5.93, 10.18], [11.79, 14.95, 4.23], [0.31, 8.2, 9.25], [11.73, 12.04, 12.91], [10.7, 13.47, 1.15], [0.07, 2.83, 11.5], [2.98, 9.38, 11.74]], "Te": [[1.71, 10.04, 5.76], [2.8, 5.25, 12.95], [4.62, 13.31, 5.97], [9.3, 9.7, 11.05], [12.8, 10.84, 7.26], [10.36, 12.76, 9.51], [8.54, 14.96, 6.27], [5.96, 7.75, 12.81], [9.51, 6.2, 14.14], [8.14, 14.18, 13.13], [8.34, 6.24, 6.3], [10.64, 2.89, 6.27], [5.51, 5.33, 9.44], [8.01, 3.09, 0.73], [7.21, 14.9, 3.03], [11.86, 9.38, 0.58], [1.67, 9.57, 2.37], [4.28, 11.5, 14.73], [4.38, 9.68, 9.64], [5.94, 10.69, 3.24], [14.66, 6.89, 12.08], [3.41, 6.17, 2.96], [8.2, 10.49, 14.51], [3.3, 2.11, 9.75], [14.71, 3.42, 7.6], [1.85, 2.92, 2.78], [13.86, 11.6, 3.07], [6.7, 12.44, 11.46], [8.62, 7.82, 2.92], [13.74, 5.17, 14.09], [2.74, 13.55, 10.72], [7.1, 4.62, 4.33], [14.97, 6.19, 1.28], [1.72, 6.43, 7.84], [5.87, 1.06, 0.92], [14.7, 14.54, 9.49], [9.5, 2.78, 3.03], [14.45, 1.82, 14.86], [12.13, 0.66, 12.13], [3.4, 4.27, 6.53], [1.53, 11.68, 14.35], [9.64, 11.78, 4.79], [5.01, 7.32, 0.96], [6.34, 3.09, 12.59], [4.35, 14.46, 12.8], [0.76, 8.54, 15.02], [3.16, 13.89, 2.03], [1.53, 12.08, 7.6], [13.0, 14.67, 7.3], [14.7, 14.54, 1.27], [6.86, 1.75, 7.27], [13.84, 3.05, 3.6], [12.06, 6.34, 3.91], [4.21, 0.97, 6.01], [9.21, 9.26, 8.31], [12.2, 6.78, 7.92], [14.36, 7.35, 5.03], [10.55, 9.14, 4.4], [2.64, 1.14, 14.11], [12.2, 8.15, 11.6], [6.26, 14.54, 9.6], [4.58, 3.53, 2.05], [12.2, 2.69, 1.27], [5.21, 8.14, 6.28], [10.03, 1.78, 14.04], [7.19, 10.95, 7.48]]}}, "density": {"method": "The volume that VASP's r²SCAN+rVV10 gave after the learned potential's quench.", "known_error": "It was about 4% under the measured density in 32 chalcogenide glasses and films.", "g_per_cm3": 5.31}, "thermal_conductivity": {"method": "Calculated by the harmonic theory of Allen and Feldman, in r²SCAN+rVV10 without spin, by our plane-wave PAW DFT code. That relaxed the cell's atoms again at its volume, to 0.003 eV/Å, and found its force constants by perturbation theory, at 300 eV and Γ. They were interpolated to 4×4×4 wavevectors. The long-ranged forces of the Born charges are left out in this cell, where the filled and empty levels at that k-point, which may be a defect's, lie within 0.5 eV, and the levels there are smeared by 0.05 eV. A mode's diffusivity sums its couplings to the others by the heat flux, and we gave that sum's delta function a Gaussian's standard deviation of 0.28 meV, which is four spacings of the lower half of the modes. The modes have Bose–Einstein statistics, and the structure is frozen at every temperature. Anharmonicity, the long free paths of sound waves, any electrons' heat and a film's interfaces are left out.", "known_error": "It usually reads low, and it failed its check on changes. For about 35 chalcogenide glasses and films at room temperature, it gave a median of about 0.75 of the measured value, and 0.6 to 1.15 for eight in ten. Most bulk selenides read about 0.7, as did Ge₂Sb₂Te₅, the best-measured film, while one laboratory's films and two Te-rich glasses mostly read high. It followed the changes among bulk Ge–Ga–Se glasses, but among like tellurides it did worse than assuming none. Other temperatures are unchecked, and many such glasses soften or crystallise below 600 K.", "at_300_k_w_per_m_k": 0.135, "along_x_y_and_z_at_300_k_w_per_m_k": [0.132, 0.129, 0.145], "by_temperature_w_per_m_k": {"100 K": 0.128, "150 K": 0.132, "200 K": 0.134, "250 K": 0.135, "300 K": 0.135, "400 K": 0.136, "500 K": 0.136, "600 K": 0.136}}, "run_times": ["r²SCAN+rVV10 relaxation, perturbation theory and Allen–Feldman sums in our DFT code (100 atoms): 3,147 s on 16 vCPUs (AMD EPYC)."]}